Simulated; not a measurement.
{"step": "Rh(PF3)2* → Rh(PF3)* + PF3*", "face": "Rh(100)", "about": "Part of a network of reactions for the thermal atomic layer deposition of Rh on itself. The slab was cut from the crystal at rev-vdW-DF2's lattice (a = 3.811 Å), and is 7.6 Å thick, with its lowest 60% of atoms held. In rev-vdW-DF2 its surface energy is 14% above that of the lowest face that was tried, (111). In rev-vdW-DF2's tests of this slab with Cl, CO and an adatom, a finer k-mesh than the energies' moved an energy of adsorption by up to 0.01 eV (0.6%), a wider cell (where the site was the same) by 0.007 eV (0.4%), and more held layers by 0.02 eV (1.1%), where the percentages are of those energies' mean size.", "method": "Plane-wave PAW DFT in our DFT code. rev-vdW-DF2 made the structures and vibrations, from starts that learned potentials proposed, and r²SCAN+rVV10, optB88-vdW and RPBE are single points on those structures. optB88-vdW is close kin to rev-vdW-DF2, so their agreement shows little, and RPBE has no dispersion, so it binds large fragments too weakly. A star marks what is adsorbed. Each fragment is alone in its cell on a clean face, where a film that grows is crowded and rough. Energies are electronic, with no zero-point energy unless they say so. The slab is Rh80, with its lowest 48 atoms held, in a cell of 1.16 nm² by 25 Å, with a dipole correction. Its k-mesh is 2×2 shifted for structures and 3×3 for energies, which are extrapolated from a Gaussian smearing of 0.2 eV. Each energy had a search for lower electronic states. rev-vdW-DF2's also tested for a magnet, and the other methods have spin only where it found one. Wavenumbers are with the slab held still, so by the reduced mass the stretch of a bond to one of its atoms is too low, by up to about half where that atom is much the lighter. Reactants and products are each at their lowest found, and apart, from runs that aren't among those timed here. Atoms count as bonded within 1.22 times the sum of their covalent radii plus 0.1 Å, and hollows of different stacking aren't told apart.", "search": "The learned potential PET-MAD began 18 scans and 40 guesses with the bonds half made, and refined the lowest, which it also tried at 24 other places. Another learned potential climbed from 32 copies of the lowest tops. DFT tried 3 of the lowest paths, and a lower one may exist. Moves between sites and conformers are taken to be faster than the step. One calculator jumped between all these structures, which is the likely cause of any warning on its trajectory's energy.", "known_errors": ["Against 15 barriers of small molecules on Ru, Rh, Ir and NiAl, derived from measurements (three are those of functionals that match molecular beams, one of them RPBE), the mean absolute error was 0.41 eV (46% of the mean size) in rev-vdW-DF2, 0.50 (55%) in r²SCAN+rVV10, 0.35 (39%) in optB88-vdW and 0.16 (18%) in RPBE. On average rev-vdW-DF2 put the 7 from the gas 0.56 eV (77%) too low, the 5 splittings on the surface 0.29 eV (31%) too low and the 3 recombinations 0.28 eV (22%) too high. In rev-vdW-DF2, 29 differences between them of over 0.2 eV (0.87 on average) were 58% off, and 86% had the right sign. So rev-vdW-DF2 missed our pass mark (0.2 eV and 25%, with differences under 50% off and 85% right in sign). RPBE met it. Trends between faces are barely tested. No measured case had a halogen, a precursor or a large ligand, or was on Mo or a silicide.", "In all 26 whole reactions that were checked against tabulated enthalpies (of metal halides, carbonyls and RuO₄), all four methods put the way from the gaseous precursor to the film too far uphill, by a mean 1.6 to 1.9 eV a molecule (47% to 57% of the mean size). Their spread doesn't show this error, and how it's shared among the steps is unknown.", "A random 162 steps were searched again on PET-MAD alone, about three times as hard and from another seed. In rev-vdW-DF2 its top was over 0.1 eV lower (about 14% of a typical barrier) in 24, and that much higher in 11. Only 10 of the lower ones were converged saddles that lead to the products, and those were at most 0.5 eV lower.", "As a test of the program alone, VASP made r²SCAN+rVV10 single points on the same structures for 1099 steps of smaller fragments without spin. Its barriers differed from our DFT code's by a mean 0.004 eV (0.6% of their mean size), and by at most 0.03."], "outcome": "The top is a saddle that was converged on DFT's forces, with a negative curvature along its mode. DFT relaxations from its two sides gave the structures before and after it. Those could stop at 0.05 eV/Å, so either may be a shelf and no true minimum. The Rh–F distance is already 2.41 Å in the minimum before this saddle, which is past what counts as a bond. ", "top_above_the_reactants_eV": {"rev-vdW-DF2": 0.1, "r²SCAN+rVV10": 0.24, "optB88-vdW": 0.06, "RPBE": -0.16, "range": "0.40 eV, 286% of their mean size (0.18 eV without RPBE)"}, "reaction_energy_eV": {"rev-vdW-DF2": -0.11, "r²SCAN+rVV10": -0.04, "optB88-vdW": -0.14, "RPBE": -0.34, "range": "0.30 eV, 190% of their mean size (0.10 eV without RPBE)", "signs": "agree"}, "rates": {"about": "By transition-state theory, at kT/h over the highest in free energy of the top and the two sides, with no tunnelling, diffusion or count of equivalent paths. Where two fragments meet, a constant is per site, and is to be multiplied by both coverages. The adsorbate's atoms vibrate harmonically on a rigid slab, with imaginary modes and those under 50 cm⁻¹ raised to that, which understates the entropy of what is loosely bound.", "°C": [200, 300, 400], "forward": {"rev-vdW-DF2_zero_point_change_to_the_top_eV": 0.01, "rev-vdW-DF2_prefactor_over_the_top_at_300_°C_per_s": "3.6e+12", "log10_rate_constant_per_s": {"rev-vdW-DF2": [11.4, 11.6, 11.7], "r²SCAN+rVV10": [9.9, 10.3, 10.7], "optB88-vdW": [11.8, 11.9, 12.0], "RPBE": [13.0, 13.1, 13.1], "range": [3.1, 2.8, 2.4], "range_without_RPBE": [1.9, 1.6, 1.3]}}, "backward": {"rev-vdW-DF2_zero_point_change_to_the_top_eV": 0.0, "rev-vdW-DF2_prefactor_over_the_top_at_300_°C_per_s": "1.7e+12", "log10_rate_constant_per_s": {"rev-vdW-DF2": [10.1, 10.5, 10.8], "r²SCAN+rVV10": [9.3, 9.9, 10.2], "optB88-vdW": [10.1, 10.5, 10.8], "RPBE": [9.3, 10.0, 10.5], "range": [0.8, 0.6, 0.6], "range_without_RPBE": [0.8, 0.6, 0.6]}}}, "in_rev-vdW-DF2": {"apart": {"Rh(PF3)2*": "Rh to 4 Rh; P to 2 Rh (×2)", "Rh(PF3)*": "Rh to 4 Rh; P to 2 Rh", "PF3*": "P to 1 Rh"}, "along_the_path": {"before": {"eV_against_the_top_on_the_structures_mesh": -0.06, "parting_Rh1–F2_Å": 2.41, "bonded": "Rh to 4 Rh; P to 2 Rh"}, "top": {"eV_against_the_top_on_the_structures_mesh": 0.0, "parting_Rh1–F2_Å": 2.37, "bonded": "Rh to 4 Rh; P to 2 Rh"}, "after": {"eV_against_the_top_on_the_structures_mesh": -0.12, "parting_Rh1–F2_Å": 3.59, "bonded": "Rh to 4 Rh; P to 1 Rh"}}, "at_the_top": {"bonds_to_the_slab_Å": {"Rh1–Rh(s)": [2.56, 2.59, 2.6, 2.62], "P3–Rh(s)": [2.3, 2.38]}, "own_bonds_Å": {"Rh1–F2": 2.37, "F2–P3": 1.67, "P3–F4": 1.59, "P3–F5": 1.61, "Rh1–P7": 2.17, "F6–P7": 1.58, "P7–F8": 1.58, "P7–F9": 1.58}, "bader_charge_e": -0.07, "bader_charges_e": {"Rh1": 0.05, "F2": -0.77, "P3": 2.21, "F4": -0.8, "F5": -0.78, "F6": -0.8, "P7": 2.42, "F8": -0.8, "F9": -0.78}, "work_function_eV": {"clean": 5.37, "with_it": 5.67}, "d_band_centre_of_the_bonded_atoms_when_clean_eV": -1.69, "largest_move_of_a_slab_atom_Å": 0.14, "wavenumbers_cm-1": "28i 21 38 45 47 83 101 106 137 157 179 183 194 214 255 309 332 348 364 482 489 574 733 774 799 813 814", "structure_Å": "Rh1 0.00 0.00 1.78; F2 1.84 0.79 3.05; P3 2.89 1.57 2.00; F4 2.70 3.01 2.67; F5 4.10 1.11 2.95; F6 -1.23 -2.71 3.15; P7 -1.29 -1.13 3.10; F8 -2.86 -0.96 3.08; F9 -1.08 -0.88 4.65; Rh(s) -1.31 1.41 0.04; Rh(s) -1.34 -1.32 0.04; Rh(s) 1.44 1.44 0.12; Rh(s) 1.40 -1.33 0.04; Rh(s) 4.08 1.42 0.05"}}, "notes": ["In RPBE the top lies below the reactants or the products, so the barrier is only the rise to the higher of those."], "notes_on_the_results": {"doubts": ["Rh(PF3)2* has a ligand that touches its Rh only by another atom than the usual P, which is 3.09 Å away.", "Rh(PF3)2* has a ligand that touches its Rh only by another atom than the usual P, which is 3.09 Å away.", "Rh(PF3)* has a ligand that touches its Rh only by another atom than the usual P, which is 3.16 Å away."]}, "run_times": ["a search for a fragment's poses with the learned potential PET-MAD (89 atoms): 764 s on 16 vCPUs (AMD EPYC).", "a search for a step's saddles with the learned potential PET-MAD (89 atoms): 1,523 s on 16 vCPUs (Intel Xeon).", "rev-vdW-DF2 search for a saddle and its ends in our DFT code, with the learned potential PET-MAD choosing the steps, 6 runs (89 atoms): 341 to 4,616 s each on 16 vCPUs (AMD EPYC, Intel Xeon).", "rev-vdW-DF2 relaxation of a slab in our DFT code (80 atoms): 67 s on 16 vCPUs (Intel Xeon).", "rev-vdW-DF2 single point on a slab in our DFT code, with a search for lower electronic states, 3 runs (80 to 89 atoms): 36 to 857 s each on 16 vCPUs (AMD EPYC, Intel Xeon).", "r²SCAN+rVV10 single point on a slab in our DFT code, with a search for lower electronic states, 2 runs (80 to 89 atoms): 157 to 209 s each on 16 vCPUs (AMD EPYC).", "optB88-vdW single point on a slab in our DFT code, with a search for lower electronic states, 2 runs (80 to 89 atoms): 78 to 129 s each on 16 vCPUs (AMD EPYC, Intel Xeon).", "RPBE single point on a slab in our DFT code, with a search for lower electronic states, 2 runs (80 to 89 atoms): 58 to 153 s each on 16 vCPUs (AMD EPYC, Intel Xeon).", "searches for saddles and their ends with a learned potential, and not DFT (89 atoms): 35 s on one shared H100.", "rev-vdW-DF2 force constants of an adsorbate by finite differences in our DFT code, 2 runs (89 atoms): 664 to 1,230 s each on 16 vCPUs (Intel Xeon)."]}